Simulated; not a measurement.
{"property": "energy of a planar fault", "host": "Ge", "host_structure": "hexagonal-diamond", "fault": "inclusion of four cubically stacked layers on (0 0 0 1)", "series": ["The inclusion of four cubically stacked layers on (0 0 0 1) in hexagonal-diamond crystals", "Planar faults in hexagonal-diamond Ge"], "definition": "The energy is the excess over the perfect crystal, for each unit of the fault's area. The energy is the whole inclusion's, with both its faces. A negative energy means that the faulted crystal lies below the perfect one.", "method": "r²SCAN, with plane waves and PAW, in a periodic cell of 36 atoms with no vacuum, and one fault in its 59 Å. The stacking defines the structure, so none was searched for. The atoms and the cell relaxed along the normal, keeping the threefold symmetry. The plane waves faded out smoothly about a cutoff of 360 eV, with Gaussian smearing of 0.01 eV, and energies are taken to zero width. It was relaxed on 7×7×1 (generalised) k-points, and its energy is on 12×12×1. The DFT code's search for lower electronic states ran on each final structure, and included magnetic ones. HSE06, PBEsol and LDA repeated it as single points on r²SCAN's structures, at 300, 300 and 300 eV. The structures were scaled by 1.000 for PBEsol and 0.990 for LDA, which brings the pure host to that functional's own volume. HSE06 took the coarser mesh, and its energies add r²SCAN's change from that to the finer one. TASK gave band edges alone. There is no spin–orbit coupling, and no vibration or temperature. Neighbours are listed out to 2.99 Å, or to 1.22 times the nearest one's distance if that is more.", "known_errors": "Against measured intrinsic, I2 and single Shockley faults in 20 semiconductors, the median error was 10% (6 mJ/m²) in r²SCAN, 11% in HSE06, 18% in PBEsol and 29% in LDA. r²SCAN missed by a factor of 1.7 to 4.6 in ZnO, where it was low, and in GaN, InN, BeO, ZnS and ZnSe, where it was high. Other stackings' energies weren't checked. Cells half as long again moved 14 faults' energies by 1.2 mJ/m² (0.5%) on average, and at most by 9 (2.5%).", "fault_energy_mJ_per_m2": {"r2SCAN": -165, "HSE06": -148, "PBEsol": -150, "LDA": -156}, "agreement": "The methods agree on the sign. They span 17, or 11% of their mean size.", "band_edges": {"about": "These are one-electron levels of the repeated cell, with no exciton. Each shift is from the perfect crystal's edge, aligned by the atoms' potentials midway between faults, and a narrowing over the gap means that the bands overlap. r²SCAN looked for the edges at the crystal's valleys and along lines of the plane's zone, and the other functionals took its best k-points, which are in the cell's first two reciprocal vectors. A share is a level's within 11 Å of a fault's middle, where 39% of the atoms lie. A level that the fault binds weakly or repels depends on the faults' spacing. A shift away from the gap comes from the repetition, and a lone fault has none. Against 12 measured falls of an exciton's energy at stacking faults, HSE06's narrowing had a median error of 23% (0.03 eV). It was within 15% for six of seven faults in 4H-SiC and 78% too large for the (4,1) fault, and 31 to 52% too small in GaN, ZnO and GaAs. Other boundaries' levels weren't checked. Cells half as long again moved five narrowings by 0.02 eV (14%) on average, and more than doubled 3C-SiC's, which is polar.", "HSE06": {"perfect_gap_eV": 0.397, "narrowing_eV": -0.031, "last_filled_level": {"shift_eV": -0.022, "share_near_a_fault": 0.12, "k_in_the_plane": [0.0, 0.0]}, "first_empty_level": {"shift_eV": 0.009, "share_near_a_fault": 0.07, "k_in_the_plane": [0.0, 0.0]}}, "r2SCAN": {"perfect_gap_eV": 0.097, "narrowing_eV": -0.03, "last_filled_level": {"shift_eV": -0.021, "share_near_a_fault": 0.13, "k_in_the_plane": [0.0, 0.0]}, "first_empty_level": {"shift_eV": 0.008, "share_near_a_fault": 0.07, "k_in_the_plane": [0.0, 0.0]}}, "TASK": {"perfect_gap_eV": 0.494, "narrowing_eV": -0.031, "last_filled_level": {"shift_eV": -0.023, "share_near_a_fault": 0.13, "k_in_the_plane": [0.0, 0.0]}, "first_empty_level": {"shift_eV": 0.008, "share_near_a_fault": 0.07, "k_in_the_plane": [0.0, 0.0]}}, "agreement_on_the_narrowing": "The methods agree on the sign. They span 0.001, or 3% of their mean size."}, "at_the_fault_r2SCAN": {"energy_for_each_cell_of_the_plane_meV": -142.4, "area_of_that_cell_ang2": 13.83, "on_the_coarser_mesh_mJ_per_m2": -162, "expansion_along_the_normal_ang": -0.092, "before_relaxing_mJ_per_m2": -159, "layers_by_cubic_or_hexagonal_stacking": "hhhhhhhcccchhhhhhh", "nearest_inequivalent_atoms": [{"element": "Ge", "height_ang": -3.69, "stacking": "cubic", "neighbours_ang": "3 Ge at 2.450, 1 Ge at 2.455", "bader_charge_e": 0.0}, {"element": "Ge", "height_ang": -2.87, "stacking": "cubic", "neighbours_ang": "3 Ge at 2.450, 1 Ge at 2.457", "bader_charge_e": 0.0}, {"element": "Ge", "height_ang": -0.41, "stacking": "cubic", "neighbours_ang": "3 Ge at 2.450, 1 Ge at 2.457", "bader_charge_e": 0.0}]}, "perfect_crystal_r2SCAN": {"space_group": "P6_3/mmc (194)", "unstrained_cell_to_which_the_indices_refer": {"a_ang": 3.997, "b_ang": 3.997, "c_ang": 6.604, "alpha": 90.0, "beta": 90.0, "gamma": 120.0}, "bulk_modulus_at_fixed_shape_and_sites_GPa": 72, "unstrained_gap_eV": 0.1, "atoms": [{"element": "Ge", "neighbours_ang": "3 Ge at 2.453, 1 Ge at 2.470", "bader_charge_e": 0.0}]}, "structure_r2SCAN": {"space_group": "R-3m (166)", "cell_ang": [[3.997, 0.0, 0.0], [1.998, 3.461, 0.0], [-1.998, 1.154, 59.348]], "atoms_ang": ["Ge 0.000 0.000 0.046", "Ge 1.998 3.461 2.517", "Ge 1.998 1.154 3.348", "Ge 1.998 1.154 5.818", "Ge 1.998 3.461 6.650", "Ge 1.998 3.461 9.120", "Ge 1.998 1.154 9.951", "Ge 1.998 1.154 12.422", "Ge 1.998 3.461 13.253", "Ge 1.998 3.461 15.724", "Ge 1.998 1.154 16.555", "Ge 1.998 1.154 19.026", "Ge 1.998 3.461 19.856", "Ge 1.998 3.461 22.330", "Ge 1.998 1.154 23.157", "Ge 1.998 1.154 25.612", "Ge 3.997 2.307 26.435", "Ge 3.997 2.307 28.892", "Ge 1.998 3.461 29.716", "Ge 1.998 3.461 32.173", "Ge 1.998 1.154 32.996", "Ge 1.998 1.154 35.452", "Ge 0.000 2.307 36.279", "Ge 0.000 2.307 38.752", "Ge 1.998 1.154 39.583", "Ge 1.998 1.154 42.053", "Ge 0.000 2.307 42.884", "Ge 0.000 2.307 45.355", "Ge 1.998 1.154 46.186", "Ge 1.998 1.154 48.657", "Ge 0.000 2.307 49.488", "Ge 0.000 2.307 51.959", "Ge 1.998 1.154 52.790", "Ge 1.998 1.154 55.261", "Ge 0.000 2.307 56.092", "Ge 0.000 2.307 58.563"]}, "run_times": ["r²SCAN relaxation of the perfect crystal, in the DFT code (4 atoms): 14 s on 8 vCPUs (AMD EPYC).", "r²SCAN relaxation of a fault, with single points of it and of the perfect crystal, in the DFT code (36 atoms): 351 s on 16 vCPUs (AMD EPYC 9755).", "HSE06 single points on r²SCAN's structures, in the DFT code (36 atoms): 2,019 s on 16 vCPUs (Intel Xeon).", "PBEsol search for the perfect crystal's volume, in the DFT code (4 atoms): 8 s on 8 vCPUs (Intel Xeon).", "PBEsol single points on r²SCAN's structures, in the DFT code (36 atoms): 114 s on 16 vCPUs (AMD EPYC).", "LDA search for the perfect crystal's volume, in the DFT code (4 atoms): 8 s on 8 vCPUs (Intel Xeon).", "LDA single points on r²SCAN's structures, in the DFT code (36 atoms): 421 s on 16 vCPUs (Intel Xeon).", "TASK single points on r²SCAN's structures, in the DFT code (36 atoms): 507 s on 16 vCPUs (Intel Xeon)."]}